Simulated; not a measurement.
{"formula": "ScPd", "space_group": "Pm-3m", "property": "an error bar on a formation energy", "method": {"name": "BEEF-vdW's ensemble, starting from the crystal as relaxed in r²SCAN", "program": "VASP 6.6.1", "settings": {"compare": "elements"}, "run_in": "BEEF-vdW", "as_run": ["Energies in BEEF-vdW, by VASP. Each spread is one standard deviation over its ensemble of functionals, with the structures and densities held.", "The crystal was relaxed again in BEEF-vdW, without spin, as its ground state had no moments, and its volume grew by 3.2%."], "by_quantity": ["formation energy: BEEF-vdW, with its ensemble's spread"], "in_general": "The crystal, its elements and competing phases are relaxed in BEEF-vdW, a trained functional with an ensemble of variants (Wellendorff et al., 2012). Of our 124 nonmagnetic compounds, 65% had a measured enthalpy within one spread. BEEF-vdW's formation enthalpies were 0.18 eV per atom too shallow for insulators, 0.12 for carbides, nitrides and borides, and about right for intermetallics. The spread misses errors that all variants share, as in NiO. VASP gives the energies, their parts, forces and stresses, and ASE makes the ensemble's members from the parts. Our own scripts step the structures to their minima, take differences between phases, and work out the members' spread and shares."}, "notes": ["Energies in BEEF-vdW, by VASP. Each spread is one standard deviation over its ensemble of functionals, with the structures and densities held.", "It wasn't set against any competing phase."], "values": {"formation_energy_in_BEEF-vdW_in_eV_per_atom": -0.875, "spread_of_the_formation_energy_over_BEEF-vdW's_ensemble_in_eV_per_atom": 0.101}, "structure": {"cell": {"a": 3.294}, "sites": [["Sc", "1a", 0, 0, 0], ["Pd", "1b", 0.5, 0.5, 0.5]], "relaxed_in": "r²SCAN", "starting_structure": "a measured one from the Crystallography Open Database"}, "notes_on_the_results": {"notes": ["The crystal was relaxed again in BEEF-vdW, without spin, as its ground state had no moments, and its volume grew by 3.2%.", "Formation energy: −0.875 eV per atom, with a spread of 0.101, from hcp Sc (space group P6_3/mmc, ferromagnetic in BEEF-vdW, unlike the real metal) and fcc Pd (space group Fm-3m, ferromagnetic in BEEF-vdW, unlike the real metal)."], "on_the_method": {"uncertainty_of_the_calculation": {"formation energy": "0.1 eV per atom"}}}, "run_times": {"this_calculation": ["VASP, BEEF-vdW single point (2 atoms, 128 k-points, light settings): 11 s on 16 vCPUs (Intel Xeon).", "The learned potential PET-OMat, finite-difference Hessian to precondition DFT's relaxation, 2 runs (2 atoms): 8 to 9 s each on 4 vCPUs (AMD EPYC).", "VASP, BEEF-vdW relaxation, 2 runs (2 atoms, 3 steps): 32 s (1,372 k-points) and 48 s (2,916 k-points) on 16 vCPUs (Intel Xeon).", "VASP, BEEF-vdW single point with its error ensemble, 3 runs: from 17 s (2 atoms, 2,916 k-points) to 95 s (2 atoms, 2,560 k-points, spin-polarised) on 16 vCPUs (AMD EPYC), summing to 2.7 min.", "Together these used 68 vCPU-minutes."]}}